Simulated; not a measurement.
{"material": "perovskite PbTiO₃, as a (001) film at +3% biaxial strain", "wanted": "its permittivity, soft modes and gap, as a capacitor's dielectric", "series": ["perovskite ATiO₃, as a (001) film at +3% biaxial strain: A changes", "perovskite PbTiO₃, as a (001) film under biaxial strain: the strain changes"], "method": "Plane-wave PAW DFT in VASP 6.6.1 (a patched build, r10), at 0 K and without spin, in a neutral periodic cell, Pb₄Ti₄O₁₂. It has a cutoff of 600 eV, mostly the GW potentials, a correction for Pulay stress, and 16 k-points, moved a quarter of a step off Γ. The learned potential PET-MAD searched for distortions from 34 shaken starts, in 2 orientations, and PBEsol relaxed its lowest 2 minima and went on from the lowest. Each functional relaxed the atoms and the lattice itself, and went on downhill wherever a vibration at Γ was unstable, alone or with a strain, whose stiffness was taken from the learned potential. So only distortions with this cell's period were tried. The film is a bulk cell with no surfaces, which can stretch and shear out of its plane. Its strain is counted from the stress-free cell's lattice in the same functional, made cubic at its own volume, and is positive in tension. Force constants are by central differences: along all 57 directions in PBEsol, and along the soft and polar ones (14 in r²SCAN+rVV10 and 16 in the LDA) in the others, with PBEsol's between the rest. Optical permittivities and Born charges are by perturbation theory, which VASP doesn't have for meta-GGAs. So each permittivity that is labelled r²SCAN+rVV10 has that functional's structure and forces, but PBEsol's optical part and Born charges on that structure. For fields of 1 MV/cm, the atoms are relaxed at fixed strain under the field's forces on their zero-field Born charges, with the symmetry that the field leaves. Gaps are on a finer mesh through Γ. A hybrid's is for the r²SCAN+rVV10 structure, as PBEsol's gap there plus the hybrid's change from it on a coarse mesh. The dielectric-dependent hybrid is PBE0 with its share of exact exchange set to 1 over PBEsol's mean optical permittivity there.", "definitions": "Permittivities are relative and at fixed strain, for one domain with classical ions at 0 K, and have no part from moving walls, hopping defects or carriers. a, b and c are the conventional axes of the ideal perovskite structure, as this cell deforms them. Where it shears them, values along a, b and c are along the three perpendicular directions that lie nearest to them. A mean is a third of the trace. A numerical range is for every force constant being 0.1 eV/Å² stiffer or softer, and a permittivity is given as over a value where a direction that carries a dipole is too flat to resolve. The permittivity between two fields is the change in electric displacement over the change in field, each applied to the relaxed cell. An axis's soft mode is the lowest transverse vibration that gives at least a tenth of the ions' permittivity along it, or else the one that gives most. Where several give about a tenth, a slight change in the forces can change which that is. Even with no strain, a film's plane can split equal vibrations, and so their share. A negative frequency is an imaginary one. A polar distortion is one that allows a polarisation which the ions on their ideal sites wouldn't, and may be only a dopant's off-centring. Shifts are from the nearest ideal sites, less the anions' mean shift. Their polarisation has no part from the electrons, and includes that of the atoms that move around a dopant or vacancy, which isn't ferroelectricity. Space groups hold within 0.012 Å, and coordinations are Hoppe's effective ones. A cell's framework is the bonds of the cations on Ti's sites, up to 1.3 times each one's mean length. The cell counts as its phase while it keeps most of the ideal framework's bonds, gains few others, and keeps roughly its shape, so it may be tilted, distorted, or rebuilt around a dopant.", "known_errors": ["Against measurements, where the first method is judged by marks that were set beforehand. In these checks alone, a cell with any polar distortion counts as having a 1/ε of 0, since none of the measured crystals is ferroelectric.", "1/ε of titanates and KTaO₃ at room temperature, in r²SCAN+rVV10, PBEsol and the LDA: 5 values are off by a mean 46%, 61% and 32%, or with signs −43%, −61% and −12% (mark 20%). That misses. Scored again afterwards, with each polar cell's own permittivity: 5 values are off by a mean 36%, 42% and 32%, or with signs −33%, −41% and −12%.", "1/ε of rutile, titanates and BaZrO₃ under 50 K, in r²SCAN+rVV10, PBEsol and the LDA: 6 values are off by a mean 32%, 49% and 31%, or with signs −27%, −49% and −2.7% (mark 20%). That misses.", "1/ε between undoped oxides or their axes, in r²SCAN+rVV10, PBEsol and the LDA: 20 changes are off by 23%, 24% and 26% of their mean size (mark 50%); the sign is right in 20, 20 and 20 of 20 (mark 80%). That passes. Scored again afterwards, with each polar cell's own permittivity: 20 changes are off by 24%, 26% and 26% of their mean size; the sign is right in 20, 19 and 20 of 20.", "Whether a crystal, alloy or strained film is ferroelectric when cold, in r²SCAN+rVV10, PBEsol and the LDA: it's right in 17, 15 and 17 of 19 (mark 80%). That passes.", "Anatase's soft mode under strain, with no measurement on strained rutile, in r²SCAN+rVV10, PBEsol and the LDA: 3 changes are off by 113%, 121% and 62% of their mean size (mark 50%); the sign is right in 3, 3 and 3 of 3 (mark 100%). That misses.", "SrTiO₃'s permittivity between ±1 MV/cm at room temperature, from a fit that is probably extrapolated, and which of two directions in rutile a field lowers more, in r²SCAN+rVV10, PBEsol and the LDA: 1 value is off by 39%, 54% and 17%, or with signs 39%, 54% and 17% (mark 30%); the sign is right in 1, 1 and 1 of 1 (mark 100%). That misses.", "Undoped oxides' soft modes at room temperature, in r²SCAN+rVV10, PBEsol and the LDA: 11 values are off by a mean 17%, 27% and 15%, or with signs −14%, −27% and −9% (mark 15%). That misses.", "Lattice constants from rutile to RuO₂, IrO₂ and SnO₂, in r²SCAN+rVV10, PBEsol and the LDA: 6 changes are off by 10%, 17% and 16% of their mean size (mark 20%); the sign is right in 6, 6 and 6 of 6 (mark 100%). That passes.", "Undoped oxides' lattice constants at room temperature, in r²SCAN+rVV10, PBEsol and the LDA: 12 values are off by a mean 0.2%, 0.3% and 1.2%, or with signs −0.2%, −0.3% and −1.2% (mark 0.5%). That passes.", "Undoped oxides' optical permittivity, which for the first method is PBEsol's on its structure, in r²SCAN+rVV10, PBEsol and the LDA: 7 values are off by a mean 15%, 16% and 15%, or with signs 15%, 16% and 15% (mark 10%). That misses.", "Undoped oxides' gaps, mostly optical ones, in HSE06, the dielectric-dependent hybrid, r²SCAN+rVV10, PBEsol and the LDA: 18 values are off by a mean 8%, 6%, 29%, 42% and 40%, or with signs −2.6%, 3.0%, −29%, −42% and −40% (mark 10%); 11 changes are off by 38%, 20%, 38%, 48% and 43% of their mean size (mark 50%); the sign is right in 10, 11, 10, 9 and 10 of 11 (mark 80%). That passes.", "A ferroelectric cell's permittivity is that of one frozen domain. So a dopant or strain that makes it more polar can lower it here, and yet raise it at room temperature, by bringing the Curie point nearer. No such permittivity has a check against measurements.", "A finer k-mesh moved a soft mode's force constant by up to 0.1 eV/Å² in rutile, anatase and SrTiO₃, which is about 3% of a permittivity of 100, and 30% of one of 1,000. Equivalent axes can differ by as much. Four cases were repeated whole on finer meshes, which moved their gaps by under 1%.", "In the first 63 repeats in Quantum ESPRESSO, with other potentials, PBEsol's 1/ε differed by a median 3%. Soft crystals differed more: KTaO₃'s permittivity was about 330 here and 2,500 there, and BaO's 109 and 75.", "The learned potential slightly favours polar forms. Of the first 135 cells that were searched again from another seed, two ended lower, by 1 and 4 meV per formula unit. "], "doubts": ["Some of these results are doubtful; see the notes after them."], "static_permittivity_normal_to_the_film": {"r²SCAN+rVV10": 90.6, "PBEsol": 84.3, "LDA": 114}, "static_permittivity_along_a_b_c": {"r²SCAN+rVV10": [109, 109, 90.6], "PBEsol": [70.6, 70.6, 84.3], "LDA": [164, 164, 114]}, "mean_static_permittivity": {"r²SCAN+rVV10": 103, "PBEsol": 75.2, "LDA": 148}, "principal_static_permittivities": {"r²SCAN+rVV10": [27.4, 90.6, 190], "PBEsol": [28.7, 84.3, 112], "LDA": [26.1, 114, 303]}, "optical_permittivity_along_a_b_c": {"PBEsol on the r²SCAN+rVV10 structure": [6.91, 6.91, 7.35], "PBEsol": [6.87, 6.87, 7.32], "LDA": [7.11, 7.11, 7.6]}, "normal to the film": {"static_permittivity's_numerical_range": {"r²SCAN+rVV10": [85.9, 96.0], "PBEsol": [80.3, 88.8], "LDA": [107, 122]}, "permittivity_between_fields_of_±1_MV_per_cm": {"r²SCAN+rVV10": 90.9, "PBEsol": 82.9, "LDA": 113}, "polarisation_gained_in_each_field_uC_per_cm2": {"r²SCAN+rVV10": [7.96, 7.96], "PBEsol": [7.25, 7.25], "LDA": [9.89, 9.89]}, "energy_stored_in_each_field_J_per_cm3": {"r²SCAN+rVV10": [3.98, 3.98], "PBEsol": [3.57, 3.57], "LDA": [4.91, 4.91]}}, "soft_mode_along_a_b_c_per_cm": {"r²SCAN+rVV10": [59, 59, 77], "PBEsol": [72, 72, 78], "LDA": [49, 49, 72]}, "its_share_of_the_ions'_permittivity": {"r²SCAN+rVV10": [0.8, 0.8, 0.69], "PBEsol": [0.44, 0.44, 0.64], "LDA": [0.88, 0.88, 0.74]}, "the_cell's_lowest_and_highest_optical_vibration_per_cm": {"PBEsol": [27, 789]}, "gap_eV": {"r²SCAN+rVV10": 2.5, "PBEsol": 2.15, "LDA": 1.91, "HSE06": 3.38, "dielectric-dependent hybrid": 3.27}, "dielectric-dependent_hybrid's_share_of_exact_exchange": 0.142, "space_group": {"r²SCAN+rVV10": "Pmc2_1, with a polar distortion", "PBEsol": "Pmc2_1, with a polar distortion", "LDA": "Amm2, with a polar distortion"}, "a_b_c_A": {"r²SCAN+rVV10": [4.106, 4.106, 3.81], "PBEsol": [4.11, 4.11, 3.797], "LDA": [4.041, 4.041, 3.787]}, "angles_deg": {"r²SCAN+rVV10": [90.0, 90.0, 90.0], "PBEsol": [90.0, 90.0, 90.0], "LDA": [90.0, 90.0, 90.0]}, "volume_per_formula_unit_A3": {"r²SCAN+rVV10": 64.23, "PBEsol": 64.16, "LDA": 61.83}, "mean_polar_shift_of_Ti_along_a_b_c_A": {"r²SCAN+rVV10": [-0.242, 0.242, 0.0], "PBEsol": [-0.243, 0.243, 0.0], "LDA": [-0.218, 0.218, 0.0]}, "polarisation_of_the_ions'_shifts_by_formal_charges_uC_per_cm2": {"r²SCAN+rVV10": 57.4, "PBEsol": 57.6, "LDA": 54.3}, "mean_angle_at_the_anions_that_join_octahedra_deg": {"r²SCAN+rVV10": 164.0, "PBEsol": 163.6, "LDA": 165.2}, "as_a_film": {"normal_along_a_b_c": [0.0, 0.0, 1.0], "mean_stress_in_the_plane_GPa": {"r²SCAN+rVV10": 3.6, "PBEsol": 2.9, "LDA": 4.3}, "energy_over_the_stress-free_cell_meV_per_formula_unit": {"r²SCAN+rVV10": 79.8, "PBEsol": 79.8, "LDA": 63.2}}, "what_explains_them_in_r²SCAN+rVV10": {"by_element": {"Pb": {"mean_bond_A": 2.656, "shortest_bond_A": 2.403, "coordination": 8.1, "largest_shift_A": 0.48, "mean_PBEsol_born_charge_along_a_b_c_e": [3.64, 3.64, 3.73]}, "Ti": {"mean_bond_A": 1.899, "shortest_bond_A": 1.813, "coordination": 4.4, "largest_shift_A": 0.35, "mean_PBEsol_born_charge_along_a_b_c_e": [5.37, 5.37, 6.16]}, "O": {"largest_shift_A": 0.05, "mean_PBEsol_born_charge_along_a_b_c_e": [-3.0, -3.0, -3.3]}}, "framework's_bonds": {"ideal": 24, "lost": 0, "new": 0}, "valence_edge": {"over_the_mean_potential_at_the_oxygen_cores_eV": 122.95, "elements'_shares": {"O": 0.65, "Pb": 0.34}}, "conduction_edge": {"over_the_mean_potential_at_the_oxygen_cores_eV": 125.45, "elements'_shares": {"Ti": 0.91, "O": 0.09}}}, "changes": {"from": "perovskite PbTiO₃, as a (001) film at 0% biaxial strain", "1000 over the static permittivity normal to the film": {"r²SCAN+rVV10": 8.5, "PBEsol": 8.9, "LDA": 8.1, "methods_agree_on_the_sign": "yes"}, "1000 over the mean static permittivity": {"r²SCAN+rVV10": 6.8, "PBEsol": 9.8, "LDA": 5.3, "methods_agree_on_the_sign": "yes"}, "the permittivity between fields of ±1 MV/cm normal to the film": {"r²SCAN+rVV10": -206.1, "PBEsol": -184.1, "LDA": -316.0, "methods_agree_on_the_sign": "yes"}, "the gap, in eV": {"r²SCAN+rVV10": 0.24, "PBEsol": 0.24, "LDA": 0.2, "HSE06": 0.26, "dielectric-dependent hybrid": 0.32, "methods_agree_on_the_sign": "yes"}}, "r²SCAN+rVV10_structure": {"cell_A": [[4.106, 4.106, 0.0], [4.106, -4.106, 0.0], [0.0, 0.0, -7.62]], "fractional_positions": {"Pb": "0.0191 0.9476 0.5000; 0.0191 0.9476 0.0000; 0.4809 0.4476 0.5000; 0.4809 0.4476 0.0000", "Ti": "0.9886 0.4689 0.7500; 0.9886 0.4689 0.2500; 0.5114 0.9689 0.7500; 0.5114 0.9689 0.2500", "O": "0.0027 0.5341 0.5000; 0.0027 0.5341 0.0000; 0.2437 0.2790 0.7500; 0.4973 0.0341 0.5000; 0.2437 0.2790 0.2500; 0.4973 0.0341 0.0000; 0.2563 0.7790 0.7500; 0.2563 0.7790 0.2500; 0.7474 0.2704 0.7500; 0.7526 0.7704 0.7500; 0.7474 0.2704 0.2500; 0.7526 0.7704 0.2500"}}, "notes_on_the_results": {"doubts": ["The functionals end in different space groups, which adds to their differences.", "In r²SCAN+rVV10, PBEsol and the LDA the cell is polar, so its permittivity may be a frozen ferroelectric's, and far from that at room temperature."]}, "run_times": ["a search with the learned potential PET-MAD, 2 runs (20 atoms): 76 to 90 s each on 16 vCPUs (AMD EPYC).", "PBEsol relaxation in VASP, 5 runs (20 atoms): 95 to 377 s each on 16 vCPUs (AMD EPYC).", "PBEsol forces on displaced atoms in VASP, 3 runs (20 atoms): 643 to 1,069 s each on 16 vCPUs (AMD EPYC).", "r²SCAN+rVV10 relaxation in VASP, 2 runs (20 atoms): 903 to 1,035 s each on 16 vCPUs (AMD EPYC, Intel Xeon).", "PBEsol permittivity and Born charges by perturbation theory in VASP, 3 runs (20 atoms): 1,145 to 1,710 s each on 16 vCPUs (AMD EPYC, Intel Xeon).", "r²SCAN+rVV10 forces on displaced atoms in VASP, 4 runs (20 atoms): 616 to 1,012 s each on 16 vCPUs (AMD EPYC, Intel Xeon).", "r²SCAN+rVV10 relaxation under constant forces in VASP, 2 runs (20 atoms): 628 to 1,286 s each on 16 vCPUs (AMD EPYC, Intel Xeon).", "r²SCAN+rVV10 levels on a fine mesh in VASP (20 atoms): 455 s on 16 vCPUs (AMD EPYC).", "PBEsol relaxation under constant forces in VASP (20 atoms): 233 s on 16 vCPUs (AMD EPYC).", "PBEsol levels on a fine mesh in VASP, 3 runs (20 atoms): 129 to 174 s each on 16 vCPUs (AMD EPYC, Intel Xeon).", "LDA relaxation in VASP, 2 runs (20 atoms): 771 to 854 s each on 16 vCPUs (AMD EPYC).", "LDA forces on displaced atoms in VASP, 2 runs (20 atoms): 804 to 1,448 s each on 16 vCPUs (AMD EPYC).", "LDA permittivity and Born charges by perturbation theory in VASP (20 atoms): 875 s on 16 vCPUs (AMD EPYC).", "LDA relaxation under constant forces in VASP (20 atoms): 212 s on 16 vCPUs (AMD EPYC).", "LDA levels on a fine mesh in VASP (20 atoms): 255 s on 16 vCPUs (AMD EPYC).", "HSE06 single point in VASP, 2 runs (20 atoms): 578 s each on 32 vCPUs (Intel Xeon).", "dielectric-dependent hybrid single point in VASP (20 atoms): 556 s on 32 vCPUs (AMD EPYC)."]}